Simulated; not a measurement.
{"formula": "Nb2Se3S", "space_group": "P3m1", "property": "band gap", "method": {"name": "HSE06, without phonons or spin–orbit coupling", "program": "dft", "known_error": "In our tests HSE06 left no gap in two magnets that are measured to have one of about 1 eV or more."}, "notes": ["The calculation keeps the crystal's symmetry, so it could miss a gap that needs orbitals or charges to order, or atoms to pair.", "Spin–orbit coupling, which is left out, can open a gap in a partly filled 4d or 5d shell.", "An atomic sphere holds only a third to three quarters of a 4d or 5d ion's spin.", "The remaining notes are on the crystal's structure and ground state.", "r²SCAN+rVV10 can give a metal moments that are too large, or that the real one lacks, and can choose the wrong order."], "caution": "The crystal's structure or ground state is in some doubt; see the notes after the results.", "structure": {"cell": {"a": 3.442, "c": 12.649}, "sites": [["Nb", "1a", 0, 0, 0], ["Nb", "1a", 0, 0, 0.4854], ["Se", "1b", "1/3", "2/3", 0.1325], ["Se", "1b", "1/3", "2/3", 0.8673], ["Se", "1c", "2/3", "1/3", 0.6202], ["S", "1c", "2/3", "1/3", 0.3674]], "relaxed_in": "r²SCAN+rVV10", "starting_structure": "a calculated one from the Open Quantum Materials Database"}, "values": {"band_gap_eV": 0.0, "sizes_of_the_largest_moments_within_atomic_spheres_μB": {"Nb": 0.59}}, "ground_state": {"method": "r²SCAN+rVV10", "program": "dft", "energy_above_hull_meV_per_atom": 8, "band_gap_eV": 0.0, "magnetic_order": "ferromagnetic", "kind_of_order_is_decided_in_this_method": false}, "notes_on_the_results": {"notes": ["It isn't counted as a half-metal in HSE06: the minority spin has a gap of 0.55 eV, but the Fermi level lies at or beyond its upper edge.", "The remaining notes are on the crystal's structure and ground state.", "The magnetic order is undecided, since the lowest states are too close to rank with confidence."]}, "run_times": {"this_property": ["HSE06 single point with band energies, 2 runs (6 atoms, 144 k-points, bands at 6 k-points, spin-polarised): 71 to 73 s each on 16 vCPUs (AMD EPYC).", "PBEsol+U single point, 6 runs (6 atoms, 36 k-points, spin-polarised): 5 to 10 s each on 4 vCPUs (AMD EPYC), summing to 48 s.", "PBEsol+U search for the lowest filling of the orbitals (6 atoms, 36 k-points, spin-polarised, light settings): 10 s on 4 vCPUs (AMD EPYC).", "Together these used 42 vCPU-minutes."]}}